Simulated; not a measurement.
{"formula": "Ca2(O2)Br3", "space_group": "C2/m", "property": "magnetic ordering temperature, exchange couplings and magnons", "method": {"name": "r²SCAN linear response, with a classical Monte Carlo", "program": "The DFT code and UppASD 6.0.2", "known_error": "Our tests had too few crystals with such spins to give its error."}, "notes": ["The spins are turned slightly, with all the electrons free to relax, and the energy is mapped on E = −Σ J e·e over pairs of unit vectors, so a positive J favours parallel spins.", "The response is on a k-mesh of 80 points, with 152 empty bands and a smearing of 0.05 eV.", "The Curie–Weiss temperature is much rougher than an ordering temperature, and can have the wrong sign where couplings compete.", "With the same couplings, quantum spins S would have mean-field and Curie–Weiss temperatures (S + 1)/S times as large as these classical ones.", "The remaining notes are on the crystal's structure and ground state.", "Where the moments lie on non-metals, the gap in r²SCAN+rVV10 can be far narrower than a hybrid functional's.", "r²SCAN+rVV10 can choose the wrong magnetic order, or give one to a crystal that really has none."], "caution": "Some of these results are doubtful; see the notes after them.", "structure": {"cell": {"a": 12.901, "b": 4.291, "c": 5.929, "beta": 93.4}, "sites": [["Ca", "4i", 0.3739, 0, 0.7276], ["O", "4g", 0, 0.3437, 0], ["Br", "2c", 0, 0, 0.5], ["Br", "4i", 0.2758, 0, 0.2475]], "relaxed_in": "r²SCAN+rVV10", "starting_structure": "a calculated one from the Alexandria database"}, "values": {"neel_temperature_K": null}, "ground_state": {"method": "r²SCAN+rVV10", "program": "dft", "energy_above_hull_meV_per_atom": 53, "magnetic_order": "antiferromagnetic"}, "notes_on_the_results": {"notes": ["None of the figures below is given as a value, since its spins lie on molecules or small clusters, whose atoms turn together, and the model takes each atom for a spin of its own.", "In this calculation it is an insulator. Its spins are O 0.50 μB, with what they induce around them.", "The chief couplings in meV, each with the first atom's number of such neighbours and how their spins lie: O–O +241.0 (1 at 1.34 Å, parallel), +0.08 (1 at 2.95 Å, parallel), +0.10 (2 at 4.29 Å, parallel), −0.12 (4 at 7.32 Å, opposed), +0.01 (2 at 7.32 Å, parallel).", "All of one atom's couplings add up to: O +242 meV. In such a sum each counts as positive where it favours this order. The model fades them out between 7 and 14 Å, and each sum is of the faded ones, though the chief couplings are given whole. In the model, parallel spins lie 1.1 meV per spin above this order, with the structure held.", "In the model this order is stable against every small turn, so no spiral, canting or other order lies lower.", "In a classical Monte Carlo (UppASD) it is disordered even at a twenty-fifth of the 937 K of mean field, so no ordering temperature or magnons are given. Its couplings of over a twentieth of the strongest join the spins only into small groups. The Curie–Weiss temperature is +929 K for these classical spins.", "The remaining notes are on the crystal's structure and ground state.", "The crystal's relaxation began in space group P-1 with 7 atoms in the primitive cell, and ended within 0.03 Å of the higher symmetry of space group C2/m."]}, "run_times": {"this_property": ["r²SCAN single point (14 atoms, 48 k-points, spin-polarised, light settings): 10 s on 16 vCPUs (Intel Xeon).", "r²SCAN single point with exchange couplings (14 atoms, 80 k-points, spin-polarised): 5.0 min on 16 vCPUs (Intel Xeon).", "UppASD, classical Heisenberg Monte Carlo temperature scan with the model's ground state and spin waves (4 spins and 280 couplings per cell, supercells of some thousands of spins): 8 s on 16 vCPUs (AMD EPYC).", "Together these used 84 vCPU-minutes."]}}